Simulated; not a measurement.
{"material": "V₃Pd on H-terminated diamond(111)", "family": "contacts to diamond", "design": {"semiconductor": "diamond", "face": "(111)", "contact": "V3Pd", "termination": "H"}, "name": "V₃Pd on H-terminated diamond(111)", "semiconductor": "diamond", "semiconductor_face": "(111)", "contact": "V3Pd", "contact_structure": "relaxed from COD 1523039", "contact_space_group": "Pm-3n", "spin": "none, so any magnetic order is left out", "terminating_element": "H", "segregated_element": null, "method": "Periodic cells of alternating semiconductor and contact, each with two interfaces and its own orientation of the contact, which takes the strain. The learned potential PET-MAD chose each cell's endings and arrangement. Our DFT code then relaxed all but the semiconductor's middle in r²SCAN (PAW, 480 eV). A barrier joins r²SCAN's Fermi level to the bulk's HSE06 band edges through the electrostatic potential in that middle, with spin–orbit coupling in the valence edge. It and the interface energy are means of the cell's two interfaces. The interface energy is against the bulk semiconductor and the strained contact, whose strain energy is the learned potential's, at the chemical potentials given, which are in the middle of any range that is left free, and against the pure element for any added atoms. That with no reservoir has each cell at the potentials that favour it least, of those that the two crystals allow. A relaxation has settled once its forces are under 0.12 eV/Å and the next step promises under 0.03 eV, or once they are under 0.35 eV/Å and two steps have gained under 0.03 eV.", "check_against_measurements": {"summary": "This method failed its comparison with measurements on such contacts. Against published hole barriers of 38 contacts on bare or terminated diamond, it was 0.62 eV off (root mean square), and 0.31 eV too high on average. The difference between two contacts or terminations was 0.66 eV off, which ties with the 0.67 eV of predicting none. Compounds and interface energies are unchecked. That comparison came before terminated faces were made to keep their order, and a rerun of most of those cases was no better. The calculated gap is 5.30 eV, against a measured 5.47 (as quoted by Baumann and Nemanich, Journal of Applied Physics 83, 2072, 1998). So these values are this method's, and aren't known to be a real contact's.", "properties": {}}, "notes": ["every interface is clean and at 0 K; the search lets the outer 3 to 4 Å of each crystal mix, which for a reactive metal can take up most or all of the contact, as that may be only 11 Å thick", "the search is short and can miss the lowest arrangement, and the barriers have no image lowering or band bending", "the k-mesh is shifted to leave out the zone's centre, so states at a band's very edge aren't sampled; a negative barrier means that the Fermi level lies in the band, and its size is rough", "VASP supplied the band edges' small steps from the k-mesh to the true extrema, and the spin–orbit shift", "each face has one terminating atom for each of its outer atoms, and the search favoured arrangements that keep that layer on it under the contact"], "electron_barrier_eV": 4.26, "hole_barrier_eV": 1.03, "hse06_band_gap_eV": 5.3, "interface_energy_J_per_m2": 1.36, "interface_energy_with_no_reservoir_J_per_m2": 1.41, "values_are": "means over the cells", "cells_without_a_result": 0, "barrier_standard_error_eV": 0.1, "barrier_standard_error_is": "from the 0.14 eV by which such a contact's cells usually scatter", "chemical_potentials_against_the_elements_eV": {"C": 0.0, "V": -0.09, "Pd": -0.28}, "cells": [{"contact_face": "(111)", "contact_strains_percent": [-1.5, -1.5], "area_angstrom2": 38.4, "formula": "C126H14Pd9V24", "electron_barrier_eV": 4.33, "hole_barrier_eV": 0.97, "interface_energy_J_per_m2": 1.31, "rough_electron_barriers_at_the_semiconductors_upper_and_lower_faces_from_the_field_in_its_middle_eV": [4.4, 4.25], "k_mesh": [6, 6, 1], "largest_force_eV_per_angstrom": 0.258, "relaxation_settled": true, "thickest_mixed_layer_angstrom": 0.0, "contact_atoms": 33, "contact_atoms_over_3.6_angstrom_from_the_semiconductors": 31, "structure_from_the_learned_potential": {"lattice_angstrom": [[-1.259, 6.541, 0.0], [-5.035, -4.361, 0.0], [1.26, 0.816, 34.452]], "species": ["Pd", "V", "V", "V", "Pd", "V", "V", "V", "Pd", "H", "H", "H", "H", "H", "H", "H", "C", "C", "C", "C", "C", "C", "C", "C", "C", "C", "C", "C", "C", "C", "C", "C", "C", "C", "C", "C", "C", "C", "C", "C", "C", "C", "C", "C", "C", "C", "C", "C", "C", "C", "C", "C", "C", "C", "C", "C", "C", "C", "C", "C", "C", "C", "C", "C", "C", "C", "C", "C", "C", "C", "C", "C", "C", "C", "C", "C", "C", "C", "C", "C", "C", "C", "C", "C", "C", "C", "C", "C", "C", "C", "C", "C", "C", "C", "C", "C", "C", "C", "C", "C", "C", "C", "C", "C", "C", "C", "C", "C", "C", "C", "C", "C", "C", "C", "C", "C", "C", "C", "C", "C", "C", "C", "C", "C", "C", "C", "C", "C", "C", "C", "C", "C", "C", "C", "C", "C", "C", "C", "C", "C", "C", "C", "H", "H", "H", "H", "H", "H", "H", "Pd", "Pd", "V", "V", "V", "V", "V", "V", "Pd", "V", "V", "V", "Pd", "V", "V", "V", "Pd", "V", "V", "V", "Pd", "V", "V", "V"], "cartesian_positions_angstrom": [[-5.025, 0.019, -14.56], [-1.494, 2.429, -13.676], [-5.969, 2.301, -13.68], [-2.581, -0.306, -13.688], [-3.768, 3.657, -12.909], [-3.856, 1.082, -12.448], [-4.697, -1.529, -12.444], [-1.499, 4.879, -12.446], [-1.262, 0.748, -11.701], [-1.245, 5.081, -9.561], [-5.022, 2.916, -9.565], [-1.258, 0.728, -9.562], [-2.508, -1.449, -9.562], [-3.769, 0.717, -9.559], [-2.529, 2.919, -9.562], [-5.042, -1.457, -9.558], [-5.034, 2.912, -8.461], [-2.517, -1.455, -8.458], [-1.26, 5.086, -8.454], [-2.517, 2.907, -8.459], [-3.774, 0.726, -8.453], [-5.036, -1.454, -8.452], [-1.256, 0.728, -8.443], [-1.26, 3.634, -7.971], [-5.034, -2.906, -7.971], [-3.773, 3.634, -7.971], [-1.26, -0.726, -7.97], [-2.516, 1.454, -7.969], [-5.035, 1.454, -7.972], [-3.776, -0.729, -7.972], [-5.037, 1.455, -6.422], [-3.776, -0.724, -6.424], [-3.774, 3.635, -6.425], [-1.259, -0.725, -6.42], [-5.038, -2.906, -6.423], [-2.516, 1.455, -6.419], [-1.258, 3.634, -6.422], [-6.294, 2.183, -5.908], [-5.035, 0.001, -5.911], [-2.518, -0.0, -5.908], [-3.776, -2.179, -5.908], [-1.258, 2.183, -5.909], [-3.778, 2.181, -5.908], [-2.516, 4.362, -5.909], [-5.036, 0.0, -4.368], [-5.033, -4.361, -4.368], [-2.519, -0.001, -4.368], [-1.257, 2.183, -4.371], [-3.778, -2.182, -4.366], [-2.517, 4.362, -4.369], [-3.776, 2.181, -4.366], [-5.035, -1.453, -3.853], [-1.259, 5.087, -3.853], [-3.776, 0.727, -3.854], [-5.034, 2.907, -3.851], [-1.259, 0.728, -3.857], [-2.516, 2.908, -3.855], [-2.518, -1.455, -3.855], [-5.036, -1.454, -2.313], [-1.259, 5.088, -2.313], [-3.777, 0.727, -2.313], [-5.036, 2.907, -2.313], [-1.259, 0.727, -2.313], [-2.518, 2.907, -2.313], [-2.518, -1.454, -2.313], [-3.777, -0.727, -1.799], [-5.036, 1.454, -1.799], [-2.518, 1.454, -1.799], [-3.777, 3.634, -1.799], [-5.036, -2.907, -1.799], [-1.259, 3.634, -1.799], [-1.259, -0.727, -1.799], [-3.777, -0.727, -0.257], [-5.036, 1.454, -0.257], [-2.518, 1.454, -0.257], [-3.777, 3.634, -0.257], [-5.036, -2.907, -0.257], [-1.259, 3.634, -0.257], [-1.259, -0.727, -0.257], [-2.518, 0.0, 0.257], [-3.777, 2.18, 0.257], [-1.259, 2.18, 0.257], [-2.518, 4.361, 0.257], [-3.777, -2.18, 0.257], [-5.036, 0.0, 0.257], [-1.259, 6.541, 0.257], [-2.518, 0.0, 1.799], [-3.777, 2.18, 1.799], [-1.259, 2.18, 1.799], [-2.518, 4.361, 1.799], [-3.777, -2.18, 1.799], [-5.036, 0.0, 1.799], [-1.259, 6.541, 1.799], [-1.259, 0.727, 2.313], [-2.518, 2.907, 2.313], [-5.036, -1.454, 2.313], [-1.259, 5.088, 2.313], [-2.518, -1.454, 2.313], [-3.777, 0.727, 2.313], [-5.036, 2.907, 2.313], [-1.259, 0.728, 3.855], [-2.519, 2.907, 3.854], [-5.036, -1.453, 3.854], [-1.26, 5.086, 3.855], [-2.518, -1.452, 3.856], [-3.777, 0.726, 3.855], [-5.035, 2.906, 3.855], [-1.258, -0.725, 4.369], [-3.777, 3.634, 4.367], [-1.26, 3.632, 4.366], [-5.034, -2.907, 4.364], [-3.778, -0.726, 4.369], [-2.519, 1.454, 4.369], [-5.036, 1.453, 4.368], [-1.257, 3.636, 5.905], [-1.26, -0.726, 5.906], [-5.036, -2.908, 5.904], [-3.779, 3.632, 5.906], [-2.517, 1.454, 5.909], [-3.779, -0.728, 5.908], [-5.037, 1.457, 5.908], [-2.519, 4.36, 6.418], [-1.258, 2.182, 6.42], [-2.519, -0.002, 6.42], [-1.262, 6.541, 6.422], [-3.778, -2.181, 6.421], [-5.035, 0.002, 6.42], [-3.776, 2.179, 6.42], [-2.518, 4.361, 7.965], [-1.258, 2.186, 7.968], [-0.002, -0.0, 7.97], [-2.516, -0.001, 7.97], [-3.774, -2.18, 7.969], [-5.037, 0.001, 7.971], [-3.775, 2.182, 7.969], [-1.258, 0.732, 8.451], [-5.032, -1.454, 8.449], [-3.776, 0.727, 8.443], [-2.516, -1.455, 8.453], [-2.516, 2.91, 8.451], [-5.037, 2.907, 8.448], [-1.262, 5.087, 8.451], [-1.252, 0.731, 9.556], [-2.515, -1.448, 9.555], [-2.511, 2.912, 9.552], [-1.272, 5.089, 9.552], [-5.027, -1.45, 9.555], [-5.04, 2.903, 9.552], [-3.771, 0.72, 9.564], [-3.729, 0.891, 11.715], [-1.046, 0.388, 12.36], [-5.372, -1.039, 12.51], [-4.62, 3.246, 12.525], [-2.508, 4.456, 12.94], [-3.463, -0.805, 13.664], [-2.488, 2.032, 13.685], [-5.33, 1.402, 13.762], [-5.029, -2.782, 14.53], [-3.728, 3.439, 15.105], [-1.002, 3.962, 15.081], [-1.544, -0.506, 15.076], [-3.754, 0.836, 15.803], [-3.771, -1.691, 16.547], [-1.589, 2.09, 16.574], [-5.951, 2.098, 16.588], [-2.508, 4.469, 17.235], [-5.029, -0.276, 17.9], [-2.165, 0.303, 17.898], [-4.106, 2.481, 17.905], [-5.024, -2.792, 18.679], [-1.295, 5.551, 19.375], [-2.79, -1.562, 19.37], [-2.176, 2.883, 19.38]]}, "structure_relaxed_in_r2scan": {"lattice_angstrom": [[-1.259, 6.541, 0.0], [-5.035, -4.361, 0.0], [1.249, 0.798, 34.428]], "species": ["Pd", "V", "V", "V", "Pd", "V", "V", "V", "Pd", "H", "H", "H", "H", "H", "H", "H", "C", "C", "C", "C", "C", "C", "C", "C", "C", "C", "C", "C", "C", "C", "C", "C", "C", "C", "C", "C", "C", "C", "C", "C", "C", "C", "C", "C", "C", "C", "C", "C", "C", "C", "C", "C", "C", "C", "C", "C", "C", "C", "C", "C", "C", "C", "C", "C", "C", "C", "C", "C", "C", "C", "C", "C", "C", "C", "C", "C", "C", "C", "C", "C", "C", "C", "C", "C", "C", "C", "C", "C", "C", "C", "C", "C", "C", "C", "C", "C", "C", "C", "C", "C", "C", "C", "C", "C", "C", "C", "C", "C", "C", "C", "C", "C", "C", "C", "C", "C", "C", "C", "C", "C", "C", "C", "C", "C", "C", "C", "C", "C", "C", "C", "C", "C", "C", "C", "C", "C", "C", "C", "C", "C", "C", "C", "H", "H", "H", "H", "H", "H", "H", "Pd", "Pd", "V", "V", "V", "V", "V", "V", "Pd", "V", "V", "V", "Pd", "V", "V", "V", "Pd", "V", "V", "V", "Pd", "V", "V", "V"], "cartesian_positions_angstrom": [[-5.019, 0.01, -14.543], [-1.503, 2.458, -13.667], [-5.926, 2.316, -13.681], [-2.585, -0.331, -13.699], [-3.75, 3.689, -12.885], [-3.888, 1.104, -12.448], [-4.691, -1.536, -12.44], [-1.472, 4.856, -12.438], [-1.266, 0.719, -11.716], [-1.255, 5.08, -9.572], [-5.032, 2.898, -9.559], [-1.257, 0.725, -9.568], [-2.511, -1.444, -9.561], [-3.768, 0.714, -9.568], [-2.52, 2.9, -9.567], [-5.042, -1.46, -9.568], [-5.032, 2.9, -8.455], [-2.52, -1.46, -8.457], [-1.261, 5.086, -8.462], [-2.515, 2.902, -8.462], [-3.772, 0.723, -8.459], [-5.038, -1.459, -8.459], [-1.256, 0.719, -8.446], [-1.26, 3.632, -7.974], [-5.03, -2.914, -7.973], [-3.772, 3.626, -7.968], [-1.263, -0.736, -7.97], [-2.514, 1.451, -7.973], [-5.035, 1.447, -7.973], [-3.778, -0.733, -7.974], [-5.038, 1.446, -6.424], [-3.776, -0.73, -6.425], [-3.778, 3.628, -6.42], [-1.261, -0.731, -6.422], [-5.032, -2.914, -6.424], [-2.516, 1.451, -6.424], [-1.258, 3.628, -6.424], [-6.296, 2.174, -5.909], [-5.035, -0.006, -5.912], [-2.518, -0.003, -5.907], [-3.777, -2.184, -5.91], [-1.254, 2.173, -5.907], [-3.778, 2.171, -5.912], [-2.516, 4.356, -5.913], [-5.031, -0.0, -4.371], [-5.03, -4.363, -4.366], [-2.51, -0.006, -4.365], [-1.257, 2.178, -4.365], [-3.775, -2.184, -4.369], [-2.515, 4.356, -4.372], [-3.774, 2.176, -4.371], [-5.033, -1.456, -3.854], [-1.257, 5.085, -3.852], [-3.767, 0.723, -3.854], [-5.03, 2.905, -3.856], [-1.254, 0.724, -3.856], [-2.517, 2.903, -3.855], [-2.515, -1.46, -3.855], [-5.036, -1.454, -2.313], [-1.259, 5.088, -2.313], [-3.777, 0.727, -2.313], [-5.036, 2.907, -2.313], [-1.259, 0.727, -2.313], [-2.518, 2.907, -2.313], [-2.518, -1.454, -2.313], [-3.777, -0.727, -1.799], [-5.036, 1.454, -1.799], [-2.518, 1.454, -1.799], [-3.777, 3.634, -1.799], [-5.036, -2.907, -1.799], [-1.259, 3.634, -1.799], [-1.259, -0.727, -1.799], [-3.777, -0.727, -0.257], [-5.036, 1.454, -0.257], [-2.518, 1.454, -0.257], [-3.777, 3.634, -0.257], [-5.036, -2.907, -0.257], [-1.259, 3.634, -0.257], [-1.259, -0.727, -0.257], [-2.518, 0.0, 0.257], [-3.777, 2.18, 0.257], [-1.259, 2.18, 0.257], [-2.518, 4.361, 0.257], [-3.777, -2.18, 0.257], [-5.036, 0.0, 0.257], [-1.259, 6.541, 0.257], [-2.518, 0.0, 1.799], [-3.777, 2.18, 1.799], [-1.259, 2.18, 1.799], [-2.518, 4.361, 1.799], [-3.777, -2.18, 1.799], [-5.036, 0.0, 1.799], [-1.259, 6.541, 1.799], [-1.259, 0.727, 2.313], [-2.518, 2.907, 2.313], [-5.036, -1.454, 2.313], [-1.259, 5.088, 2.313], [-2.518, -1.454, 2.313], [-3.777, 0.727, 2.313], [-5.036, 2.907, 2.313], [-1.259, 0.732, 3.854], [-2.519, 2.911, 3.853], [-5.03, -1.45, 3.853], [-1.26, 5.085, 3.853], [-2.514, -1.449, 3.854], [-3.775, 0.731, 3.852], [-5.035, 2.906, 3.852], [-1.256, -0.722, 4.367], [-3.779, 3.638, 4.366], [-1.257, 3.632, 4.367], [-5.033, -2.905, 4.369], [-3.772, -0.722, 4.366], [-2.516, 1.458, 4.369], [-5.037, 1.452, 4.368], [-1.254, 3.634, 5.909], [-1.252, -0.726, 5.909], [-5.029, -2.906, 5.91], [-3.771, 3.636, 5.909], [-2.512, 1.456, 5.912], [-3.769, -0.723, 5.909], [-5.03, 1.455, 5.911], [-2.512, 4.361, 6.424], [-1.251, 2.182, 6.424], [-2.509, 0.002, 6.42], [-1.254, 6.542, 6.422], [-3.771, -2.178, 6.422], [-5.03, -0.001, 6.422], [-3.771, 2.182, 6.422], [-2.514, 4.363, 7.97], [-1.253, 2.182, 7.973], [0.003, 0.002, 7.97], [-2.511, 0.001, 7.969], [-3.772, -2.178, 7.971], [-5.033, 0.004, 7.971], [-3.77, 2.185, 7.971], [-1.255, 0.728, 8.46], [-5.03, -1.45, 8.456], [-3.771, 0.729, 8.447], [-2.514, -1.451, 8.457], [-2.512, 2.91, 8.459], [-5.031, 2.909, 8.458], [-1.256, 5.09, 8.458], [-1.255, 0.722, 9.568], [-2.512, -1.445, 9.561], [-2.515, 2.906, 9.564], [-1.258, 5.092, 9.562], [-5.028, -1.448, 9.565], [-5.031, 2.901, 9.566], [-3.768, 0.727, 9.569], [-3.774, 0.903, 11.707], [-1.101, 0.354, 12.377], [-5.321, -1.043, 12.51], [-4.603, 3.286, 12.518], [-2.472, 4.427, 12.976], [-3.408, -0.811, 13.68], [-2.508, 2.041, 13.675], [-5.326, 1.411, 13.783], [-5.026, -2.791, 14.489], [-3.744, 3.438, 15.125], [-0.984, 3.964, 15.074], [-1.523, -0.457, 15.09], [-3.739, 0.835, 15.827], [-3.781, -1.701, 16.51], [-1.569, 2.105, 16.563], [-5.958, 2.08, 16.574], [-2.515, 4.465, 17.211], [-5.052, -0.277, 17.898], [-2.166, 0.277, 17.918], [-4.081, 2.475, 17.915], [-5.014, -2.788, 18.676], [-1.29, 5.559, 19.361], [-2.785, -1.573, 19.357], [-2.188, 2.891, 19.402]]}}, {"contact_face": "(111)", "contact_strains_percent": [-1.5, -1.5], "area_angstrom2": 38.4, "formula": "C140H14Pd10V27", "electron_barrier_eV": 4.2, "hole_barrier_eV": 1.09, "interface_energy_J_per_m2": 1.41, "k_mesh": [6, 6, 1], "largest_force_eV_per_angstrom": 0.244, "relaxation_settled": true, "thickest_mixed_layer_angstrom": 0.0, "contact_atoms": 37, "contact_atoms_over_3.6_angstrom_from_the_semiconductors": 35, "structure_from_the_learned_potential": {"lattice_angstrom": [[-1.259, 6.541, 0.0], [-5.035, -4.361, 0.0], [1.228, -2.245, 37.644]], "species": ["Pd", "V", "V", "V", "Pd", "V", "V", "V", "Pd", "H", "H", "H", "H", "H", "H", "H", "C", "C", "C", "C", "C", "C", "C", "C", "C", "C", "C", "C", "C", "C", "C", "C", "C", "C", "C", "C", "C", "C", "C", "C", "C", "C", "C", "C", "C", "C", "C", "C", "C", "C", "C", "C", "C", "C", "C", "C", "C", "C", "C", "C", "C", "C", "C", "C", "C", "C", "C", "C", "C", "C", "C", "C", "C", "C", "C", "C", "C", "C", "C", "C", "C", "C", "C", "C", "C", "C", "C", "C", "C", "C", "C", "C", "C", "C", "C", "C", "C", "C", "C", "C", "C", "C", "C", "C", "C", "C", "C", "C", "C", "C", "C", "C", "C", "C", "C", "C", "C", "C", "C", "C", "C", "C", "C", "C", "C", "C", "C", "C", "C", "C", "C", "C", "C", "C", "C", "C", "C", "C", "C", "C", "C", "C", "C", "C", "C", "C", "C", "C", "C", "C", "C", "C", "C", "C", "C", "C", "H", "H", "H", "H", "H", "H", "H", "Pd", "V", "V", "V", "Pd", "V", "V", "V", "Pd", "V", "V", "V", "Pd", "V", "V", "V", "Pd", "V", "V", "V", "Pd", "V", "V", "V", "Pd", "V", "V", "V"], "cartesian_positions_angstrom": [[-3.757, 3.661, -16.383], [-1.628, 2.396, -15.512], [-5.916, 2.458, -15.509], [-2.462, -0.406, -15.517], [-5.012, 0.029, -14.765], [-3.477, 2.086, -14.292], [-2.537, 4.684, -14.29], [-4.0, -2.334, -14.287], [-1.239, 0.75, -13.502], [-3.772, 2.182, -11.61], [-5.034, -0.005, -11.612], [-6.289, 2.174, -11.61], [-3.777, -2.187, -11.614], [-2.524, 4.362, -11.618], [-2.531, -0.007, -11.617], [-1.261, 2.188, -11.616], [-5.035, -0.004, -10.508], [-3.778, 2.182, -10.498], [-6.298, 2.175, -10.495], [-3.783, -2.179, -10.502], [-2.522, 4.359, -10.506], [-2.522, -0.003, -10.503], [-1.264, 2.179, -10.501], [-5.04, 2.908, -10.02], [-1.26, 5.08, -10.02], [-3.778, 0.727, -10.022], [-1.263, 0.725, -10.019], [-2.521, -1.457, -10.021], [-2.518, 2.907, -10.016], [-5.042, -1.456, -10.018], [-3.774, 0.727, -8.476], [-5.036, 2.904, -8.472], [-1.258, 5.094, -8.473], [-5.035, -1.449, -8.47], [-1.256, 0.723, -8.472], [-2.523, -1.455, -8.473], [-2.516, 2.906, -8.468], [-5.03, 1.451, -7.958], [-3.777, 3.633, -7.958], [-3.777, -0.722, -7.954], [-5.034, -2.904, -7.963], [-1.264, -0.73, -7.958], [-1.259, 3.64, -7.96], [-2.516, 1.449, -7.959], [-3.777, -0.73, -6.412], [-5.038, 1.456, -6.416], [-3.777, 3.633, -6.417], [-2.517, 1.456, -6.417], [-1.257, -0.725, -6.416], [-5.035, -2.904, -6.421], [-1.26, 3.634, -6.418], [-3.777, 2.18, -5.904], [-6.295, 2.185, -5.905], [-5.036, 0.001, -5.905], [-2.518, 0.001, -5.906], [-3.777, -2.184, -5.901], [-2.519, 4.361, -5.904], [-1.258, 2.181, -5.905], [-3.776, 2.18, -4.364], [0.0, 0.001, -4.365], [-5.033, 0.002, -4.364], [-3.774, -2.177, -4.362], [-2.516, 0.003, -4.366], [-1.262, 2.184, -4.366], [-2.516, 4.365, -4.364], [-5.037, -1.453, -3.853], [-1.256, 5.089, -3.851], [-3.775, 0.728, -3.851], [-5.034, 2.908, -3.852], [-1.258, 0.73, -3.853], [-2.519, 2.912, -3.852], [-2.515, -1.45, -3.851], [-5.036, -1.454, -2.313], [-1.259, 5.088, -2.313], [-3.777, 0.727, -2.313], [-5.036, 2.907, -2.313], [-1.259, 0.727, -2.313], [-2.518, 2.907, -2.313], [-2.518, -1.454, -2.313], [-3.777, -0.727, -1.799], [-5.036, 1.454, -1.799], [-2.518, 1.454, -1.799], [-3.777, 3.634, -1.799], [-5.036, -2.907, -1.799], [-1.259, 3.634, -1.799], [-1.259, -0.727, -1.799], [-3.777, -0.727, -0.257], [-5.036, 1.454, -0.257], [-2.518, 1.454, -0.257], [-3.777, 3.634, -0.257], [-5.036, -2.907, -0.257], [-1.259, 3.634, -0.257], [-1.259, -0.727, -0.257], [-2.518, 0.0, 0.257], [-3.777, 2.18, 0.257], [-1.259, 2.18, 0.257], [-2.518, 4.361, 0.257], [-3.777, -2.18, 0.257], [-5.036, 0.0, 0.257], [-1.259, 6.541, 0.257], [-2.518, 0.0, 1.799], [-3.777, 2.18, 1.799], [-1.259, 2.18, 1.799], [-2.518, 4.361, 1.799], [-3.777, -2.18, 1.799], [-5.036, 0.0, 1.799], [-1.259, 6.541, 1.799], [-1.259, 0.727, 2.313], [-2.518, 2.907, 2.313], [-5.036, -1.454, 2.313], [-1.259, 5.088, 2.313], [-2.518, -1.454, 2.313], [-3.777, 0.727, 2.313], [-5.036, 2.907, 2.313], [-1.258, 0.728, 3.853], [-2.518, 2.905, 3.852], [-5.034, -1.455, 3.851], [-1.257, 5.087, 3.852], [-2.514, -1.456, 3.852], [-3.774, 0.724, 3.852], [-5.034, 2.903, 3.852], [-5.033, 1.45, 4.368], [-3.776, 3.632, 4.366], [-3.774, -0.73, 4.365], [-5.032, -2.908, 4.363], [-2.517, 1.453, 4.368], [-1.257, -0.726, 4.365], [-1.258, 3.632, 4.362], [-5.039, -2.913, 5.904], [-3.78, 3.626, 5.907], [-2.521, 1.448, 5.909], [-3.775, -0.734, 5.906], [-1.259, -0.734, 5.907], [-5.037, 1.444, 5.909], [-1.262, 3.627, 5.903], [-3.779, -2.188, 6.42], [-2.517, -0.007, 6.423], [-1.26, 2.175, 6.423], [-0.0, -0.005, 6.42], [-3.782, 2.175, 6.425], [-5.035, -0.011, 6.418], [-2.52, 4.352, 6.419], [-3.778, -2.184, 7.965], [-2.519, -0.008, 7.968], [-6.295, 2.174, 7.968], [-1.262, 2.172, 7.968], [-3.779, 2.172, 7.97], [-5.035, -0.004, 7.968], [-2.522, 4.353, 7.966], [-5.036, 2.903, 8.444], [-5.039, -1.46, 8.443], [-2.521, -1.46, 8.451], [-1.262, 5.08, 8.438], [-1.26, 0.719, 8.454], [-3.776, 0.72, 8.456], [-2.52, 2.898, 8.45], [-5.034, -1.454, 9.551], [-2.521, -1.462, 9.558], [-5.039, 2.904, 9.552], [-3.777, 0.721, 9.56], [-1.262, 0.721, 9.557], [-2.517, 2.896, 9.554], [-1.254, 5.084, 9.559], [-1.275, 5.057, 11.675], [-5.302, -1.717, 12.422], [-4.714, 2.769, 12.423], [-2.605, -1.156, 12.426], [-2.525, 1.414, 12.885], [-4.731, 0.067, 13.661], [-2.594, 3.997, 13.666], [-0.25, 0.187, 13.664], [-3.785, -2.214, 14.527], [-2.185, -0.169, 15.051], [-4.071, 1.918, 15.052], [-1.321, 2.504, 15.054], [-1.267, 5.05, 15.769], [-4.117, -0.574, 16.519], [-5.038, -3.33, 16.519], [-3.456, 3.796, 16.521], [-2.525, 1.42, 17.191], [-0.951, 3.417, 17.893], [-1.584, -0.943, 17.894], [-5.042, 1.78, 17.894], [-3.787, -2.217, 18.596], [-2.821, 3.069, 19.266], [-3.806, 0.333, 19.267], [-0.952, 0.851, 19.269], [-1.267, 5.054, 20.018], [-4.766, 2.724, 20.73], [-5.312, -1.651, 20.734], [-2.535, -1.178, 20.73]]}, "structure_relaxed_in_r2scan": {"lattice_angstrom": [[-1.259, 6.541, 0.0], [-5.035, -4.361, 0.0], [1.232, -2.227, 37.773]], "species": ["Pd", "V", "V", "V", "Pd", "V", "V", "V", "Pd", "H", "H", "H", "H", "H", "H", "H", "C", "C", "C", "C", "C", "C", "C", "C", "C", "C", "C", "C", "C", "C", "C", "C", "C", "C", "C", "C", "C", "C", "C", "C", "C", "C", "C", "C", "C", "C", "C", "C", "C", "C", "C", "C", "C", "C", "C", "C", "C", "C", "C", "C", "C", "C", "C", "C", "C", "C", "C", "C", "C", "C", "C", "C", "C", "C", "C", "C", "C", "C", "C", "C", "C", "C", "C", "C", "C", "C", "C", "C", "C", "C", "C", "C", "C", "C", "C", "C", "C", "C", "C", "C", "C", "C", "C", "C", "C", "C", "C", "C", "C", "C", "C", "C", "C", "C", "C", "C", "C", "C", "C", "C", "C", "C", "C", "C", "C", "C", "C", "C", "C", "C", "C", "C", "C", "C", "C", "C", "C", "C", "C", "C", "C", "C", "C", "C", "C", "C", "C", "C", "C", "C", "C", "C", "C", "C", "C", "C", "H", "H", "H", "H", "H", "H", "H", "Pd", "V", "V", "V", "Pd", "V", "V", "V", "Pd", "V", "V", "V", "Pd", "V", "V", "V", "Pd", "V", "V", "V", "Pd", "V", "V", "V", "Pd", "V", "V", "V"], "cartesian_positions_angstrom": [[-3.742, 3.683, -16.53], [-1.619, 2.434, -15.686], [-5.878, 2.419, -15.668], [-2.499, -0.417, -15.665], [-5.023, -0.012, -14.876], [-3.549, 2.12, -14.445], [-2.528, 4.683, -14.434], [-3.948, -2.321, -14.421], [-1.233, 0.79, -13.709], [-3.782, 2.187, -11.622], [-5.04, 0.001, -11.634], [-6.299, 2.184, -11.623], [-3.775, -2.177, -11.623], [-2.521, 4.357, -11.624], [-2.514, 0.001, -11.622], [-1.262, 2.176, -11.624], [-5.038, 0.001, -10.53], [-3.776, 2.18, -10.513], [-6.294, 2.182, -10.513], [-3.78, -2.18, -10.514], [-2.518, 4.364, -10.515], [-2.518, -0.0, -10.513], [-1.262, 2.182, -10.513], [-5.034, 2.908, -10.03], [-1.258, 5.088, -10.032], [-3.78, 0.725, -10.033], [-1.259, 0.728, -10.03], [-2.52, -1.455, -10.032], [-2.52, 2.91, -10.031], [-5.037, -1.451, -10.032], [-3.775, 0.728, -8.483], [-5.036, 2.906, -8.478], [-1.261, 5.089, -8.481], [-5.035, -1.454, -8.482], [-1.261, 0.728, -8.48], [-2.521, -1.453, -8.48], [-2.517, 2.909, -8.479], [-5.034, 1.451, -7.968], [-3.777, 3.634, -7.97], [-3.778, -0.724, -7.967], [-5.036, -2.907, -7.968], [-1.261, -0.726, -7.968], [-1.257, 3.636, -7.968], [-2.518, 1.455, -7.966], [-3.776, -0.724, -6.425], [-5.037, 1.456, -6.426], [-3.779, 3.636, -6.426], [-2.516, 1.456, -6.424], [-1.258, -0.726, -6.424], [-5.035, -2.906, -6.426], [-1.259, 3.634, -6.425], [-3.776, 2.181, -5.915], [-6.293, 2.182, -5.91], [-5.035, 0.003, -5.913], [-2.517, 0.001, -5.912], [-3.778, -2.177, -5.911], [-2.518, 4.361, -5.912], [-1.257, 2.181, -5.911], [-3.779, 2.18, -4.372], [-0.003, 0.001, -4.369], [-5.036, -0.0, -4.37], [-3.779, -2.18, -4.369], [-2.516, 0.003, -4.371], [-1.257, 2.179, -4.37], [-2.517, 4.362, -4.369], [-5.036, -1.453, -3.853], [-1.257, 5.089, -3.855], [-3.776, 0.726, -3.855], [-5.037, 2.908, -3.855], [-1.258, 0.728, -3.852], [-2.517, 2.906, -3.856], [-2.519, -1.452, -3.856], [-5.036, -1.454, -2.313], [-1.259, 5.088, -2.313], [-3.777, 0.727, -2.313], [-5.036, 2.907, -2.313], [-1.259, 0.727, -2.313], [-2.518, 2.907, -2.313], [-2.518, -1.454, -2.313], [-3.777, -0.727, -1.799], [-5.036, 1.454, -1.799], [-2.518, 1.454, -1.799], [-3.777, 3.634, -1.799], [-5.036, -2.907, -1.799], [-1.259, 3.634, -1.799], [-1.259, -0.727, -1.799], [-3.777, -0.727, -0.257], [-5.036, 1.454, -0.257], [-2.518, 1.454, -0.257], [-3.777, 3.634, -0.257], [-5.036, -2.907, -0.257], [-1.259, 3.634, -0.257], [-1.259, -0.727, -0.257], [-2.518, 0.0, 0.257], [-3.777, 2.18, 0.257], [-1.259, 2.18, 0.257], [-2.518, 4.361, 0.257], [-3.777, -2.18, 0.257], [-5.036, 0.0, 0.257], [-1.259, 6.541, 0.257], [-2.518, 0.0, 1.799], [-3.777, 2.18, 1.799], [-1.259, 2.18, 1.799], [-2.518, 4.361, 1.799], [-3.777, -2.18, 1.799], [-5.036, 0.0, 1.799], [-1.259, 6.541, 1.799], [-1.259, 0.727, 2.313], [-2.518, 2.907, 2.313], [-5.036, -1.454, 2.313], [-1.259, 5.088, 2.313], [-2.518, -1.454, 2.313], [-3.777, 0.727, 2.313], [-5.036, 2.907, 2.313], [-1.259, 0.728, 3.854], [-2.52, 2.908, 3.855], [-5.037, -1.453, 3.854], [-1.26, 5.088, 3.855], [-2.518, -1.452, 3.855], [-3.777, 0.726, 3.856], [-5.034, 2.906, 3.855], [-5.035, 1.452, 4.369], [-3.777, 3.635, 4.37], [-3.778, -0.729, 4.37], [-5.034, -2.907, 4.368], [-2.517, 1.453, 4.369], [-1.259, -0.726, 4.369], [-1.26, 3.634, 4.369], [-5.035, -2.905, 5.91], [-3.776, 3.638, 5.913], [-2.516, 1.457, 5.912], [-3.776, -0.725, 5.912], [-1.258, -0.725, 5.912], [-5.036, 1.454, 5.911], [-1.259, 3.636, 5.911], [-3.777, -2.179, 6.423], [-2.516, 0.002, 6.423], [-1.257, 2.182, 6.425], [0.001, 0.003, 6.423], [-3.776, 2.182, 6.421], [-5.035, 0.0, 6.424], [-2.517, 4.363, 6.423], [-3.779, -2.18, 7.976], [-2.518, 0.001, 7.974], [-6.296, 2.183, 7.974], [-1.262, 2.181, 7.975], [-3.779, 2.18, 7.971], [-5.036, 0.001, 7.975], [-2.521, 4.36, 7.975], [-5.036, 2.907, 8.458], [-5.038, -1.453, 8.458], [-2.52, -1.452, 8.459], [-1.261, 5.088, 8.446], [-1.26, 0.727, 8.463], [-3.777, 0.727, 8.461], [-2.521, 2.907, 8.461], [-5.034, -1.449, 9.567], [-2.516, -1.459, 9.568], [-5.043, 2.911, 9.567], [-3.778, 0.724, 9.564], [-1.258, 0.725, 9.566], [-2.521, 2.91, 9.565], [-1.263, 5.086, 9.566], [-1.291, 5.022, 11.71], [-5.275, -1.753, 12.416], [-4.721, 2.761, 12.427], [-2.669, -1.134, 12.442], [-2.512, 1.456, 12.875], [-4.689, 0.072, 13.667], [-2.61, 3.969, 13.687], [-0.279, 0.212, 13.665], [-3.792, -2.242, 14.526], [-2.208, -0.158, 15.01], [-4.059, 1.92, 15.056], [-1.309, 2.515, 15.054], [-1.261, 5.069, 15.745], [-4.115, -0.57, 16.495], [-5.06, -3.323, 16.51], [-3.444, 3.777, 16.485], [-2.526, 1.413, 17.219], [-0.96, 3.429, 17.876], [-1.577, -0.938, 17.886], [-5.052, 1.79, 17.895], [-3.777, -2.2, 18.552], [-2.839, 3.089, 19.261], [-3.799, 0.341, 19.276], [-0.925, 0.872, 19.286], [-1.268, 5.048, 20.027], [-4.761, 2.725, 20.717], [-5.296, -1.65, 20.714], [-2.556, -1.161, 20.76]]}}], "notes_on_the_results": {"notes": ["the search could add or remove atoms at the chemical potentials given, as if from a reservoir, and the interface energy includes what that gained; had the two crystals been their only source, with pure elements left over, the same cells would give 1.41 J/m², or less if those elements reacted in turn"]}, "run_times": ["structure search with the learned potential PET-MAD, 2 runs (173 to 191 atoms): 1,402 to 1,596 s each on 16 vCPUs (AMD EPYC).", "r²SCAN relaxation in our DFT code, 2 runs (173 to 191 atoms): 126 to 255 s each on 16 vCPUs (AMD EPYC).", "r²SCAN single point in our DFT code, 2 runs (173 to 191 atoms): 617 to 636 s each on 16 vCPUs (AMD EPYC)."]}